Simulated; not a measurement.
{"formula": "AgCdInSe3", "space_group": "Cm", "property": "point defect", "of": {"defect": "Cd vacancy"}, "method": {"name": "HSE06 supercell at one k-point, with the atoms held where r²SCAN+rVV10 left them after a search in PBEsol, and corrected for its size", "program": "VASP 6.6.1, with our DFT code for the band gap and the permittivities, and pydefect 0.10.1 for the correction", "known_error": "This sort of defect wasn't checked systematically, but donors' levels deeper than 0.1 eV were 0.3 eV from measured ones on average, and anion vacancies' 0.5 eV."}, "notes": ["The remaining notes are on the crystal's structure and ground state.", "r²SCAN+rVV10 puts Cu's and Ag's filled d levels too high, so such a compound's gap is typically 0.6 to 1.1 eV too narrow, and can close."], "caution": "Some of these results are doubtful; see the notes after them.", "values": {"stable_charges": null, "transition_levels": null}, "structure": {"cell": {"a": 14.222, "b": 4.262, "c": 6.125, "beta": 115.62}, "sites": [["Ag", "2a", 0, 0, 0], ["Cd", "2a", 0.3344, 0, 0.3319], ["In", "2a", 0.6626, 0, 0.6458], ["Se", "2a", 0.1652, 0, 0.9042], ["Se", "2a", 0.4988, 0, 0.2459], ["Se", "2a", 0.831, 0, 0.5826]], "relaxed_in": "r²SCAN+rVV10", "starting_structure": "a calculated one, made by putting other elements into a structure from the Materials Project or the Crystallography Open Database and relaxing it with the learned potential PET-OMat"}, "ground_state": {"method": "r²SCAN+rVV10", "program": "our DFT code", "energy_above_hull_meV_per_atom": 14, "magnetic_order": "none"}, "notes_on_the_results": {"notes": ["Charges from +2 to −2 were calculated, in a supercell of 48 atoms whose images lie 10.5 Å apart. There, at one mean-value k-point, away from Γ, VASP relaxed 28 defect structures with PBEsol, and then, with r²SCAN+rVV10, the best at each charge that the defect held. A relaxation stops, often at its first step in the second functional, once it is predicted to gain under 4 meV more in the first or 8 meV in the second, and that gain is counted. One that runs out of steps may have up to 50 meV left. The size correction (after Kumagai and Oba) uses a static permittivity of 10.0 to 11.1 by axis, from our DFT code's perturbation theory with r²SCAN. That functional gives this crystal a direct gap of only 0.22 eV, so the permittivity is a rough one, from a coarse k-mesh that avoids the points of high symmetry.", "VASP then ran HSE06 on three of the defect's structures and on the perfect cell, with the atoms held. Those are the states that were stable in r²SCAN or might become so, and the hybrid hasn't tested any other charge. The valence-band top is the perfect cell's highest level, moved by r²SCAN's step from its k-point to the true top, and the gap of 0.7 eV is HSE06's by our DFT code.", "Its levels in HSE06 aren't settled, since not every run finished soundly.", "Counting from the valence-band top, the study from r²SCAN+rVV10's energies, in the same gap, has (0/−1) not settled; (−1/−2) at 0.46 eV.", "These further numbers aren't settled. By HSE06's own states, at −1 and −2, (−1/−2) lies 0.35 eV above the valence-band top."]}, "run_times": {"this_property": ["Our DFT code, r²SCAN single point, 2 runs (6 atoms): 9 s (60 k-points) and 12 s (243 k-points) on 4 vCPUs.", "Our DFT code, r²SCAN single point with band energies, 4 runs (6 atoms, 135 k-points): from 10 s (bands at 5 k-points) to 32 s (bands at 205 k-points) on 4 vCPUs, summing to 80 s.", "Our DFT code, HSE06 single point with band energies, 2 runs (6 atoms, 135 k-points): 2.5 min (bands at 1 k-point) and 3.6 min (bands at 5 k-points) on 16 vCPUs (AMD EPYC).", "Our DFT code, HSE06 single point (6 atoms, 135 k-points): 2.6 min on 16 vCPUs (AMD EPYC).", "Our DFT code, r²SCAN DFPT permittivity and Born charges with their ground state (6 atoms, 48 k-points): 3.6 min on 4 vCPUs (AMD EPYC).", "Our DFT code, r²SCAN DFPT Γ-point phonons with their ground state (6 atoms, 48 k-points): 4.3 min on 16 vCPUs (AMD EPYC).", "pydefect, finite-size charge corrections, 30 runs: 2 to 3 s each on 4 vCPUs, summing to 65 s.", "Its runs, timed or not, include those on the perfect crystal, and the semilocal search for the defect's structures."]}}